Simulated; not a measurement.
{"fragment": "CH2CHC", "formula": "C3H3", "face": "CsCl-type RuSi(110)", "about": "Part of a network of reactions for the thermal atomic layer deposition of RuSi on itself. The slab was cut from the crystal at rev-vdW-DF2's lattice (a = 2.931 Å), and is 6.3 Å thick, with its lowest 50% of atoms held and Ru and Si outermost. In rev-vdW-DF2 it had the lowest surface energy of 8 endings of 5 low-index faces that aren't polar, each in its smallest cell, at chemical potentials midway between those of the film's equilibria with its two neighbouring solids. In rev-vdW-DF2's tests of this slab with Cl, CO and an adatom, a finer k-mesh than the energies' moved an energy of adsorption by up to 0.03 eV (1.5%), a wider cell (where the site was the same) by 0.02 eV (1.1%), and more held layers by 0.04 eV (2.2%), where the percentages are of those energies' mean size. The film is taken to be this form of the crystal, though it may grow in another, or be amorphous.", "method": "Plane-wave PAW DFT. rev-vdW-DF2 made the structures and vibrations, from starts that learned potentials proposed, and r²SCAN+rVV10, optB88-vdW and RPBE are single points on those structures. optB88-vdW is close kin to rev-vdW-DF2, so their agreement shows little, and RPBE has no dispersion, so it binds large fragments too weakly. A star marks what is adsorbed. Each fragment is alone in its cell on a clean face, where a film that grows is crowded and rough. Energies are electronic, with no zero-point energy unless they say so. The slab is Ru32Si32, with its lowest 32 atoms held, in a cell of 0.97 nm² by 22.5 Å, with a dipole correction. Its k-mesh is 2×2 shifted for structures and 3×3 for energies, which are extrapolated from a Gaussian smearing of 0.2 eV. Each energy had a search for lower electronic states. rev-vdW-DF2's also tested for a magnet, and the other methods have spin only where it found one. Free molecules and solids were relaxed in rev-vdW-DF2 too, in cells and meshes of their own, and each method has one cutoff for them and the slab. Atoms count as bonded within 1.22 times the sum of their covalent radii plus 0.1 Å, and hollows of different stacking aren't told apart. Wavenumbers are with the slab held still, so by the reduced mass the stretch of a bond to one of its atoms is too low, by up to about half where that atom is much the lighter.", "search": "The learned potential PET-MAD relaxed 112 starts, which were made by docking it at random sites. It then tried 64 changes to the lowest. Another learned potential relaxed 144 more starts. DFT relaxed 5 of the proposed structures.", "known_errors": ["Against 9 binding energies of H, O and small molecules on Ru, Rh and Ir, derived from measurements, the mean absolute error was 0.33 eV (29% of the mean size) in rev-vdW-DF2, 0.49 (43%) in r²SCAN+rVV10, 0.33 (29%) in optB88-vdW and 0.29 (25%) in RPBE. In rev-vdW-DF2, all of them were too strong. RPBE's error is mostly that of NH₃ and two alkanes, which it binds too weakly or not at all. In rev-vdW-DF2, 7 differences between them of over 0.2 eV (0.61 on average) were 25% off, and 100% had the right sign. So rev-vdW-DF2 missed our pass mark (0.2 eV and 25%, with differences under 50% off and 85% right in sign). Trends between faces are barely tested. No measured case had a halogen, a precursor or a large ligand, or was on Mo or a compound.", "A random 75 early fragments were searched again, about three times as hard and from another seed. In rev-vdW-DF2 that found a state over 0.1 eV lower (3% of a mean formation energy) in 6 of them, by at most 0.8 eV. The larger ones among them had had about 50 to 65 starts on PET-MAD, where later ones have 112."], "formation_energy_eV": {"reaction": "3 CH4(g) → CH2CHC* + 4.5 H2(g)", "rev-vdW-DF2": 3.27, "r²SCAN+rVV10": 3.62, "optB88-vdW": 3.32, "RPBE": 4.44, "range": "1.17 eV, 32% of their mean size (0.35 eV without RPBE)", "signs": "agree"}, "in_rev-vdW-DF2": {"bonded": "C to 2 Ru and 1 Si; C to 1 Ru (×2)", "bonds_to_the_slab_Å": {"C1–Si(s)": [1.83], "C1–Ru(s)": [2.06, 2.17], "C2–Ru(s)": [2.21], "C4–Ru(s)": [2.31]}, "own_bonds_Å": {"C1–C2": 1.43, "C2–H3": 1.1, "C2–C4": 1.41, "C4–H5": 1.09, "C4–H6": 1.09}, "bader_charge_e": -1.06, "bader_charges_e": {"C1": -1.02, "C2": -0.06, "H3": 0.05, "C4": -0.12, "H5": 0.05, "H6": 0.04}, "work_function_eV": {"clean": 5.14, "with_it": 4.7}, "d_band_centre_of_the_bonded_atoms_when_clean_eV": -1.33, "largest_move_of_a_slab_atom_Å": 0.35, "wavenumbers_cm-1": "143 227 324 335 461 500 685 773 900 943 987 1162 1201 1368 1444 3005 3026 3111", "poses_and_their_eV_above_it_on_the_structures_mesh": [["C to 2 Ru and 1 Si; C to 1 Ru (×2)", 0.0], ["C to 2 Ru and 1 Si; C to 1 Ru (×2)", 0.19], ["C to 2 Ru and 1 Si; C to 1 Ru; C to 1 Si", 0.2], ["C to 2 Ru and 1 Si; C to 1 Ru; C to 1 Si", 0.49], ["C to 2 Ru and 2 Si; C to 1 Ru (×2)", 0.8]], "structure_Å": "C1 0.00 0.00 1.08; C2 -0.34 -1.01 2.03; H3 -1.35 -1.04 2.45; C4 0.54 -2.09 2.26; H5 0.18 -2.96 2.81; H6 1.62 -1.92 2.32; Si(s) -1.25 0.81 0.02; Ru(s) 1.63 0.48 -0.08; Ru(s) -0.03 -1.90 0.02"}, "run_times": ["a search for a fragment's poses with the learned potential PET-MAD (70 atoms): 198 s on 16 vCPUs (AMD EPYC).", "relaxations with a learned potential, and not DFT (70 atoms): 17 s on one shared H100.", "rev-vdW-DF2 relaxation of a slab, 6 runs (64 to 70 atoms): 22 to 78 s each on 16 vCPUs (AMD EPYC).", "rev-vdW-DF2 single point on a slab, with a search for lower electronic states, 3 runs (64 to 70 atoms): 13 to 132 s each on 16 vCPUs (AMD EPYC).", "r²SCAN+rVV10 single point on a slab, with a search for lower electronic states, 2 runs (64 to 70 atoms): 57 to 131 s each on 16 vCPUs (AMD EPYC).", "optB88-vdW single point on a slab, with a search for lower electronic states, 2 runs (64 to 70 atoms): 25 to 36 s each on 16 vCPUs (AMD EPYC).", "RPBE single point on a slab, with a search for lower electronic states, 2 runs (64 to 70 atoms): 15 to 26 s each on 16 vCPUs (AMD EPYC).", "rev-vdW-DF2 force constants of an adsorbate by finite differences in the DFT code (70 atoms): 497 s on 16 vCPUs (AMD EPYC)."]}